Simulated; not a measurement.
{"formula": "K3Cu3Th2S7", "space_group": "Cmcm", "property": "the gap and the moments in a hybrid functional", "method": {"name": "a hybrid functional, starting from the crystal as relaxed in r²SCAN", "program": "dft", "settings": {"hybrid": "r2SCAN0"}, "run_in": "r²SCAN0", "as_run": ["The DFT code calculated the crystal as relaxed in r²SCAN, with no atom moved, in r²SCAN0, which has 25% exact exchange at every range, with the rest of exchange and correlation from r²SCAN."], "in_general": "Bands and any moments are made self-consistent in the hybrid from the ground state's magnetic order, with atoms held and without spin–orbit coupling. The less a crystal screens, the more exact exchange it needs. In our tests against 125 nonmagnetic solids' measured gaps, HSE06 was mostly nearer where PBE0 gave under 5 eV, which averaged 0.5 too wide. PBE0 was nearer above. Beyond 6.5 eV both fell short. The DFT code gives the levels and the moments, and our own scripts find the band edges among them.", "caveats": ["Its structure was published in Pbcn, which lies within 0.1 Å of Cmcm, the group used here."]}, "notes": ["The DFT code calculated the crystal as relaxed in r²SCAN, with no atom moved, in r²SCAN0, which has 25% exact exchange at every range, with the rest of exchange and correlation from r²SCAN."], "structure": {"cell": {"a": 4.057, "b": 14.172, "c": 24.698}, "sites": [["K", "4c", 0, 0.0693, 0.25], ["K", "8f", 0, 0.454, 0.5618], ["Cu", "4c", 0, 0.3417, 0.25], ["Cu", "8f", 0, 0.2627, 0.0372], ["Th", "8f", 0, 0.1904, 0.6418], ["S", "4c", 0, 0.7496, 0.25], ["S", "8f", 0, 0.1427, 0.532], ["S", "8f", 0, 0.1819, 0.1196], ["S", "8f", 0, 0.4346, 0.1728]], "relaxed_in": "r²SCAN", "starting_structure": "a calculated one from the Materials Project"}, "values": {"band_gap_by_r²SCAN0_in_eV": 3.22}, "notes_on_the_results": {"notes": ["Band gap (r²SCAN0): 3.22 eV, direct, at the zone-boundary point k = (0, 1, 0). r²SCAN's own gap is 1.61 eV, and direct. Here k is in the reciprocal axes of the conventional cell."]}, "run_times": {"this_calculation": ["r²SCAN0 single point with band energies (30 atoms, 20 k-points, bands at 2 k-points): 69 s on 32 vCPUs (AMD EPYC)."]}}